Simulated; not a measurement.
{"reaction": "[Zr(OH)₄(H₂O)₂] + C₅H₉NO₂ ⇌ [Zr(C₅H₈NO₂)(OH)₃(H₂O)] + 2 H₂O", "what": "Exchange of hydroxide, oxide or water for C₅H₉NO₂, to give Zr(IV) with 1 × L-prolinate, at a net charge of 0", "ligand": {"name": "L-prolinate", "as_a_neutral_molecule": "C₅H₉NO₂", "SMILES_without_its_movable_protons,_and_with_its_donors_numbered": "[O-:2]C(=[O:3])[C@@H]1CCC[NH:1]1"}, "about": "An equilibrium in water at 25 °C and infinite dilution, of the sort that decides what wet etches, cleans and polishes dissolve and keep in solution. A complex here has one central atom, and is given in its lowest form found, with whatever number of bound waters that has. Ions and ligands are crossed to fill series, so many of these species would really precipitate, polymerise or react further, or form too slowly to be seen, and none of that is considered.", "series": ["Exchange of hydroxide, oxide or water for C₅H₉NO₂, to give M(IV) with 1 × L-prolinate, at a net charge of 0", "Exchange of hydroxide, oxide or water for L, with a charge of 0, to give Zr(IV) with 1 × L, at a net charge of 0", "Exchange of hydroxide, oxide or water for C₅H₉NO₂, to give Zr(IV) with n × L-prolinate, at a net charge of 0", "Exchange of hydroxide, oxide or water for C₅H₉NO₂, to give Zr(IV) with 1 × L-prolinate, at a net charge of q"], "method": {"solvent": "There are two models of the water, both inside a continuum. The fuller one gives each solute 12 explicit outer waters, beyond any that are bound to its centre. The other has no outer waters. The continuum has no hydrogen bonds, and hydrates small or highly charged ions too weakly, so without outer waters a reaction that neutralises charge is often too favourable by many powers of ten.", "structures": "The learned potential OrbMol-v2, with a cheap continuum and corrections from DFT, searched the number of bound waters, the donors, the protons' places, the shape and the conformation. The lowest forms were then relaxed in B3LYP-D4 by PySCF, in C-PCM water with SMD's radii, with def2-SVP on H to F, def2-TZVP on heavier atoms (less the main groups' f functions), and diffuse functions on N, chalcogens and halogens. They were ranked by their free energy in ωB97M-V, the main method, less 8 kJ/mol for each bound water, which is our estimate of its gain from outer waters. The lowest was given outer waters, as were any close second and any likely form with one or two more bound waters, which may last only among outer ones. The lowest of those was then taken, by that method and the potential's vibrations, or by DFT's own where those were in doubt. It's used in every method. The model with no outer waters uses the form from which that cluster was begun, which needn't be its own lowest. Except under its clusters, a species is described below as it is with no outer waters.", "outer_waters": "The learned potential searched about 250 arrangements of the outer waters on that form, and B3LYP-D4 relaxed the whole of the likeliest cluster in which the solute keeps its protons and ligands. Its vibrations are from one-sided differences of DFT's forces, less the potential's estimate of their anharmonic error. A solute X has the chemical potential of X(H₂O)₁₂, less that of (H₂O)₁₂ at a twelfth of the liquid's concentration. One minimum so stands for the liquid's many arrangements. Bound waters may come off as it relaxes, which leaves more than 12 outer ones, and those further ones are subtracted at water's own chemical potential. The solute's conformation isn't searched again among the waters, so it may keep an inner hydrogen bond that they would really open. A free ligand, or an ion with only water's ligands, usually has the mean of two or three independent searches. Any CCSD(T) value with outer waters is ωB97M-V's, plus what CCSD(T) changes in the reaction without them, in which each proton is for this counted as H₃O⁺ less H₂O. There is none if a species has another form among the waters.", "free_energies": "All methods share the terms for nuclear motion: a rigid rotor with B3LYP-D4's unscaled harmonic vibrations, from differences of its forces, with Grimme's free-rotor entropy for modes under about 100 cm⁻¹. Small imaginary wavenumbers, which waters' nearly free turns often give, count as real. The terms include the spin's multiplicity and the symmetry number, which for a complex and its clusters is that of its donors on the nearest ideal polyhedron, halved if it's chiral and its ligand isn't. A linear complex has the whole molecule's, if that is larger. Other forms, conformers and orbital degeneracy aren't counted. Solutes are at 1 mol/L, and water is the pure liquid.", "stand_ins": "So it searched again, with a closed-shell element standing in for the centre, for the outer waters of [Zr(OH)₄(H₂O)₂], and for the outer waters of [Zr(C₅H₈NO₂)(OH)₃(H₂O)]. DFT relaxed both results with the real element, and the second was taken if it was clearly lower or a new form.", "energies": "Final energies are single points by PySCF, in the def2-TZVPD basis with density fitting, in SMD's continuum of water at 25 °C, with SMD18's radii for Br and I and at least 2 Å for each metal. Elements past Kr have def2's scalar-relativistic core potentials, and there is no other relativity, no spin–orbit coupling and no counterpoise correction. The second continuum is C-PCM, with 1.2 times the van der Waals radii (1.32 Å for H, and at least 2.4 Å for metals) and no surface tensions. The values in a vacuum are on the same structures. There most ions with two or more negative charges don't bind their last electrons, which only the basis holds in. CCSD(T) is a composite estimate of its basis limit in a vacuum, with ωB97M-V's solvation energy added: Hartree–Fock in quadruple zeta, MP2's correlation extrapolated from triple and quadruple zeta (both by PySCF), and Psi4's DLPNO-CCSD(T) less its local MP2 in triple zeta, with its normal cut-offs, but for a tight one on pairs and looser ones on triples. The bases are jun-cc-pV(n+d)Z for H, B to F and Al to Cl, cc-pwCVnZ for the d block, and aug-cc-pwCVnZ less its highest diffuse shell for the heavier p block, with core potentials from Cu on. The d block's outer cores and the heavier p block's d shells are correlated, and other cores are frozen. On 14 small reactions of ours, the local approximation was 0.014 eV (0.6% of their mean size) from canonical CCSD(T) on average, and at most 0.04 eV (3%), and bound every complex a little too weakly. ", "water": "With outer waters, a water molecule's chemical potential is the step from (H₂O)₁₂ to (H₂O)₁₃, by the means of about 16 searches of each. Without them, it's that of one molecule in the continuum, at 55.34 mol/L.", "properties": "Charges, spins and Wiberg's bond orders are of ωB97M-V's orbitals in SMD, in intrinsic atomic orbitals that are built on the free atoms' Hartree–Fock orbitals. The frontier levels are that calculation's too, where the lowest empty one is often a diffuse state, and the dipole is about the centre of mass.", "tests": "Of 464 species that were searched again with twice the starts, 13 came out over 14 kJ/mol lower with outer waters, which is 2.5 powers of ten in a constant, and 13 as much higher. The largest fall was 25 kJ/mol. Of 925 searches of outer waters on ions that had several, 1 ended over 25 kJ/mol above their middle one, or the lower of two. Such a stray is left out, but wouldn't be noticed in a complex with a ligand, which nearly always has only one. In 189 reactions with no outer waters, ωB97M-V/def2-QZVPPD was 2.9 kJ/mol from the main method on average (4.2% of their free energies' mean size). In 189 reactions with no outer waters, ωB97M-V by Psi4 was 0.9 kJ/mol from the main method on average (1.3% of their free energies' mean size).", "runs": "The runs below include those on rival forms, whose warnings needn't apply to the forms that are used."}, "results": [{"model": "with 12 outer waters", "equation": "[Zr(OH)₄(H₂O)₂] + C₅H₉NO₂ ⇌ [Zr(C₅H₈NO₂)(OH)₃(H₂O)] + 2 H₂O", "known_error": "We found too few measured constants of this sort to check it. As a rough guide, this is the check of our binding constants. Against 553 binding constants that were measured, or follow from measured constants, ωB97M-V's values with 12 outer waters were 2.5 powers of ten off on average (50% of their mean size), with a mean error of +1.8.", "scatter": "Independent searches of one solute's outer waters scatter by about 6 kJ/mol, which here is a standard deviation of about 1.3 in the value.", "log₁₀ K of exchange": {"ωB97M-V": 1.0, "PBE0-D3(BJ)": 1.1, "r²SCAN-D4": -0.9, "CCSD(T)": 1.4}, "agreement": "The 4 methods differ in sign, and span 2.3, or 230% of ωB97M-V's value. They share the structures and the model of the water, whose errors aren't in that spread."}, {"model": "with no outer waters", "equation": "[Zr(OH)₄(H₂O)₂] + C₅H₉NO₂ ⇌ [Zr(C₅H₈NO₂)(OH)₃(H₂O)] + 2 H₂O", "known_error": "We found too few measured constants of this sort to check it. As a rough guide, this is the check of our binding constants. Against 553 binding constants that were measured, or follow from measured constants, ωB97M-V's values with no outer waters were 9.3 powers of ten off on average (185% of their mean size), with a mean error of +9.3.", "log₁₀ K of exchange": {"ωB97M-V": 5.0, "PBE0-D3(BJ)": 5.1, "r²SCAN-D4": 3.7, "LC-ωPBE-D3(BJ)": 5.9, "CCSD(T)": 5.4}, "agreement": "The 5 methods agree in sign, and span 2.2, or 44% of ωB97M-V's value. They share the structures and the model of the water, whose errors aren't in that spread.", "in_another_continuum": {"ωB97M-V in C-PCM": 6.8}}], "free_energy's_parts_kJ_per_mol": {"ωB97M-V energy in a vacuum": -113.3, "ωB97M-V SMD solvation": 90.5, "B3LYP-D4 nuclear motion, with spin and symmetry": -6.0, "total with no outer waters": -28.7, "ωB97M-V change to the model with outer waters": 23.1, "total with 12 outer waters": -5.7}, "species": [{"species": "[Zr(OH)₄(H₂O)₂]", "spin": "singlet", "coordination_number": 6, "shape": "distorted octahedral", "opposite_each_other": ["H₂O and OH", "H₂O and OH", "OH and OH"], "bonds_to_the_centre": [{"donor": "OH", "B3LYP-D4_lengths_Å": [2.015, 2.015, 2.033, 2.061], "ωB97M-V_bond_orders": [0.83, 0.83, 0.79, 0.7]}, {"donor": "H₂O", "B3LYP-D4_lengths_Å": [2.362, 2.386], "ωB97M-V_bond_orders": [0.27, 0.25]}], "ωB97M-V_charges_e": {"Zr": 1.71, "H₂O, on average": 0.15, "OH, on average": -0.51}, "most_positive_proton": {"on": "O", "ωB97M-V_charge_e": 0.434, "B3LYP-D4_bond_length_Å": 0.97}, "ωB97M-V_levels_eV": {"highest filled": -10.62, "lowest empty": 0.563}, "ωB97M-V_dipole_D": 12.21, "ωB97M-V_SMD_solvation_energy_kJ_per_mol": -176.8, "CCSD_T1_diagnostic": 0.0161, "B3LYP-D4_zero_point_energy_kJ_per_mol": 250.1, "symmetry_number": 2, "searched": {"relaxations by the learned potential": 264, "constitutions ranked by DFT": 14, "forms that DFT began to relax": 6}, "other_forms": [{"form": "[Zr(OH)₄(H₂O)]", "spin": "singlet", "shape": "trigonal bipyramidal", "donors": {"OH": 4, "H₂O": 1}, "free_energy_above_it_with_no_outer_waters_kJ_per_mol": {"ωB97M-V": 7.4, "PBE0-D3(BJ)": 0.7, "r²SCAN-D4": 7.3, "LC-ωPBE-D3(BJ)": 3.1}}, {"form": "[Zr(OH)₄(H₂O)₃]", "spin": "singlet", "shape": "capped octahedral", "donors": {"H₂O": 3, "OH": 4}, "free_energy_above_it_with_no_outer_waters_kJ_per_mol": {"ωB97M-V": 27.1, "PBE0-D3(BJ)": 32.0, "r²SCAN-D4": 24.3, "LC-ωPBE-D3(BJ)": 34.2}}], "its_clusters_with_outer_waters": [{"hydrogen_bonds_given_to_the_outer_waters": 7, "hydrogen_bonds_taken_from_them": 5, "ωB97M-V_charge_on_them_e": 0.01, "B3LYP-D4_bonds_to_the_centre_Å": {"OH": [2.018, 2.043, 2.054, 2.1], "H₂O": [2.294, 2.315]}, "ωB97M-V_chemical_potential_less_that_with_no_outer_waters_kJ_per_mol": -18.4}, {"hydrogen_bonds_given_to_the_outer_waters": 7, "hydrogen_bonds_taken_from_them": 4, "ωB97M-V_charge_on_them_e": 0.1, "B3LYP-D4_bonds_to_the_centre_Å": {"OH": [2.018, 2.028, 2.04, 2.074], "H₂O": [2.307, 2.366]}, "ωB97M-V_chemical_potential_less_that_with_no_outer_waters_kJ_per_mol": -4.7}, {"hydrogen_bonds_given_to_the_outer_waters": 8, "hydrogen_bonds_taken_from_them": 7, "ωB97M-V_charge_on_them_e": -0.05, "B3LYP-D4_bonds_to_the_centre_Å": {"OH": [2.003, 2.031, 2.077, 2.115], "H₂O": [2.304, 2.339]}, "ωB97M-V_chemical_potential_less_that_with_no_outer_waters_kJ_per_mol": -9.5}]}, {"species": "C₅H₉NO₂", "spin": "singlet", "the_ligands'_movable_protons_are_on": {"amine N": 1}, "most_positive_proton": {"on": "N", "ωB97M-V_charge_e": 0.379, "B3LYP-D4_bond_length_Å": 1.026}, "ωB97M-V_most_negative_donor's_charge_e": -0.75, "ωB97M-V_levels_eV": {"highest filled": -9.943, "lowest empty": 1.042}, "ωB97M-V_dipole_D": 14.95, "ωB97M-V_SMD_solvation_energy_kJ_per_mol": -148.9, "CCSD_T1_diagnostic": 0.014, "B3LYP-D4_zero_point_energy_kJ_per_mol": 382.3, "symmetry_number": 1, "searched": {"relaxations by the learned potential": 352, "constitutions ranked by DFT": 4, "forms that DFT began to relax": 12}, "its_clusters_with_outer_waters": [{"hydrogen_bonds_given_to_the_outer_waters": 1, "hydrogen_bonds_taken_from_them": 4, "ωB97M-V_charge_on_them_e": -0.17, "ωB97M-V_chemical_potential_less_that_with_no_outer_waters_kJ_per_mol": -0.9}, {"hydrogen_bonds_given_to_the_outer_waters": 1, "hydrogen_bonds_taken_from_them": 4, "ωB97M-V_charge_on_them_e": -0.16, "ωB97M-V_chemical_potential_less_that_with_no_outer_waters_kJ_per_mol": -3.7}, {"hydrogen_bonds_given_to_the_outer_waters": 1, "hydrogen_bonds_taken_from_them": 4, "ωB97M-V_charge_on_them_e": -0.17, "ωB97M-V_chemical_potential_less_that_with_no_outer_waters_kJ_per_mol": -1.1}]}, {"species": "[Zr(C₅H₈NO₂)(OH)₃(H₂O)]", "spin": "singlet", "coordination_number": 6, "shape": "distorted octahedral", "opposite_each_other": ["H₂O and OH", "OH and amine N of C₅H₈NO₂", "OH and carboxyl O of C₅H₈NO₂"], "bonds_to_the_centre": [{"donor": "carboxyl O of C₅H₈NO₂", "B3LYP-D4_lengths_Å": [2.149], "ωB97M-V_bond_orders": [0.48]}, {"donor": "amine N of C₅H₈NO₂", "B3LYP-D4_lengths_Å": [2.403], "ωB97M-V_bond_orders": [0.31]}, {"donor": "OH", "B3LYP-D4_lengths_Å": [1.997, 1.998, 2.011], "ωB97M-V_bond_orders": [0.88, 0.85, 0.86]}, {"donor": "H₂O", "B3LYP-D4_lengths_Å": [2.387], "ωB97M-V_bond_orders": [0.25]}], "ωB97M-V_charges_e": {"Zr": 1.7, "C₅H₈NO₂": -0.47, "OH, on average": -0.46, "H₂O": 0.15}, "most_positive_proton": {"on": "O", "ωB97M-V_charge_e": 0.435, "B3LYP-D4_bond_length_Å": 0.971}, "ωB97M-V_levels_eV": {"highest filled": -10.012, "lowest empty": 0.645}, "ωB97M-V_dipole_D": 13.26, "ωB97M-V_SMD_solvation_energy_kJ_per_mol": -173.6, "CCSD_T1_diagnostic": 0.0156, "B3LYP-D4_zero_point_energy_kJ_per_mol": 509.5, "symmetry_number": 1, "searched": {"relaxations by the learned potential": 220, "constitutions ranked by DFT": 32, "forms that DFT began to relax": 9}, "other_forms": [{"form": "[Zr(C₅H₉NO₂)(OH)₄(H₂O)]", "spin": "singlet", "shape": "octahedral", "donors": {"carboxyl O of C₅H₉NO₂": 1, "OH": 4, "H₂O": 1}, "the_ligands'_movable_protons_are_on": {"amine N": 1}, "free_energy_above_it_with_no_outer_waters_kJ_per_mol": {"ωB97M-V": 18.6, "PBE0-D3(BJ)": 18.4, "r²SCAN-D4": 10.4, "LC-ωPBE-D3(BJ)": 21.9}}, {"form": "[Zr(C₅H₈NO₂)(OH)₃(H₂O)₂]", "spin": "singlet", "shape": "pentagonal bipyramidal", "donors": {"carboxyl O of C₅H₈NO₂": 1, "amine N of C₅H₈NO₂": 1, "OH": 3, "H₂O": 2}, "free_energy_above_it_with_no_outer_waters_kJ_per_mol": {"ωB97M-V": 27.7, "PBE0-D3(BJ)": 34.3, "r²SCAN-D4": 25.4, "LC-ωPBE-D3(BJ)": 35.8}}], "B3LYP-D4_harmonic_wavenumbers_cm⁻¹": "38 55 64 87 110 116 130 136 140 147 171 176 179 192 209 229 259 274 292 305 323 340 378 396 432 497 510 561 567 570 602 628 703 801 851 879 904 929 933 966 1016 1049 1068 1112 1185 1196 1244 1258 1298 1310 1339 1353 1385 1410 1444 1455 1479 1570 1654 3051 3056 3066 3094 3118 3124 3134 3526 3752 3830 3837 3838 3849", "B3LYP-D4_atoms_Å": "Zr 0.000 0.000 0.000; O -1.230 -0.517 -1.685; C -1.066 -0.165 -2.918; O -1.827 -0.499 -3.831; C 0.137 0.738 -3.213; C 1.093 0.146 -4.269; C 2.169 -0.536 -3.419; C 2.353 0.450 -2.271; N 0.966 0.944 -1.987; H -0.283 1.698 -3.547; H 0.576 -0.530 -4.962; H 1.538 0.964 -4.857; H 1.803 -1.503 -3.036; H 3.106 -0.716 -3.965; H 2.986 1.296 -2.582; H 2.793 0.003 -1.369; H 1.002 1.941 -1.772; O 1.295 1.196 0.941; O 0.998 -1.729 -0.014; O -1.203 2.032 -0.346; O -1.404 -0.405 1.381; H 1.846 1.945 0.680; H 1.939 -1.899 0.131; H -1.184 2.664 0.391; H -2.137 1.950 -0.600; H -2.239 0.044 1.570", "forms_compared_with_outer_waters": {"about": "Each is from its own search, and as DFT left it. Their free energies are by ωB97M-V and the learned potential's vibrations, and are unsure by about 10 kJ/mol. ", "forms": [{"form": "[Zr(C₅H₈NO₂)(OH)₃(H₂O)]", "spin": "singlet", "shape": "octahedral", "donors": {"carboxyl O of C₅H₈NO₂": 1, "amine N of C₅H₈NO₂": 1, "OH": 3, "H₂O": 1}, "free_energy_kJ_per_mol": 0}, {"form": "[Zr(C₅H₉NO₂)(OH)₄(H₂O)]", "spin": "singlet", "shape": "octahedral", "donors": {"carboxyl O of C₅H₉NO₂": 1, "OH": 4, "H₂O": 1}, "the_ligands'_movable_protons_are_on": {"amine N": 1}, "free_energy_kJ_per_mol": 7}]}, "its_clusters_with_outer_waters": [{"hydrogen_bonds_given_to_the_outer_waters": 5, "hydrogen_bonds_taken_from_them": 5, "ωB97M-V_charge_on_them_e": 0.03, "B3LYP-D4_bonds_to_the_centre_Å": {"carboxyl O of C₅H₈NO₂": [2.213], "amine N of C₅H₈NO₂": [2.409], "OH": [1.979, 1.988, 2.049], "H₂O": [2.285]}, "ωB97M-V_chemical_potential_less_that_with_no_outer_waters_kJ_per_mol": -7.7}], "the_first_cluster's_B3LYP-D4_atoms_Å": "Zr 0.000 0.000 0.000; O -1.247 -0.845 -1.621; C -1.230 -0.460 -2.843; O -2.070 -0.833 -3.684; C -0.135 0.516 -3.263; C 0.778 -0.066 -4.366; C 1.965 -0.618 -3.570; C 2.159 0.451 -2.501; N 0.764 0.847 -2.122; H -0.654 1.422 -3.611; H 0.262 -0.817 -4.979; H 1.110 0.748 -5.028; H 1.705 -1.582 -3.104; H 2.867 -0.763 -4.181; H 2.682 1.323 -2.921; H 2.715 0.106 -1.622; H 0.741 1.855 -1.965; O 1.200 1.398 0.895; O 1.329 -1.466 0.024; O -1.396 1.778 -0.333; O -1.309 -0.650 1.348; H 0.838 2.248 1.236; H 2.309 -1.493 0.062; H -1.104 2.670 -0.647; H -2.359 1.668 -0.551; H -2.292 -0.652 1.331; O 4.091 -1.330 0.401; H 3.926 -0.635 1.086; H 4.513 -0.863 -0.336; O 3.213 2.766 -0.350; H 2.509 2.199 0.058; H 3.873 2.141 -0.684; O 1.904 4.096 -2.324; H 1.915 3.559 -3.131; H 2.436 3.583 -1.660; O -4.665 -0.043 -2.950; H -4.872 0.515 -3.736; H -3.804 -0.454 -3.176; O 3.327 0.488 2.298; H 3.922 1.245 2.410; H 2.529 0.855 1.831; O -0.446 4.202 -1.015; H 0.379 4.190 -1.572; H -1.015 4.896 -1.378; O 0.244 3.908 1.651; H 0.005 4.164 0.731; H 0.975 4.494 1.895; O -4.015 1.408 -0.788; H -4.583 2.191 -0.735; H -4.282 0.927 -1.621; O -4.093 -0.734 1.017; H -3.948 -1.447 0.353; H -4.159 0.078 0.467; O -4.967 1.502 -5.238; H -5.640 1.166 -5.850; H -4.102 1.195 -5.611; O -2.477 0.616 -5.982; H -2.443 0.014 -6.740; H -2.261 0.055 -5.197; O -3.313 -2.572 -0.927; H -3.915 -2.616 -1.684; H -2.576 -1.991 -1.228"}], "run_times": ["a search by a learned potential (OrbMol-v2, with a cheap continuum), with single points by B3LYP-D4 in C-PCM water in PySCF, 4 runs (3 to 21 atoms): 18 to 189 s each on 8 vCPUs (AMD EPYC).", "relaxation of the likeliest forms by B3LYP-D4 in C-PCM water, in PySCF (18 atoms): 296 s on 8 vCPUs (Intel Xeon).", "a search by a learned potential (OrbMol-v2, with a cheap continuum), with single points and forces by B3LYP-D4 in C-PCM water in PySCF (21 atoms): 198 s on 8 vCPUs (Intel Xeon).", "relaxation of the likeliest forms by B3LYP-D4 in C-PCM water, in PySCF, 3 runs (3 to 17 atoms): 17 to 364 s each on 4 vCPUs (AMD EPYC).", "vibrations by B3LYP-D4 in C-PCM water, in PySCF, 2 runs (3 to 12 atoms): 5 to 289 s each on 4 vCPUs (AMD EPYC).", "def2-TZVPD single points in PySCF, in four functionals in SMD water, and in ωB97M-V also in C-PCM and a vacuum, 6 runs (3 to 18 atoms): 11 to 359 s each on 4 vCPUs (AMD EPYC, Intel Xeon).", "vibrations by B3LYP-D4 in C-PCM water, in PySCF, 6 runs (15 to 29 atoms): 143 to 1,698 s each on 16 vCPUs (AMD EPYC, Intel Xeon).", "a search for forms with more bound waters by a learned potential (OrbMol-v2, with a cheap continuum), with single points by B3LYP-D4 in C-PCM water in PySCF, 2 runs (21 to 35 atoms): 81 to 146 s each on 8 vCPUs (Intel Xeon).", "a search of outer waters by a learned potential (OrbMol-v2, with a cheap continuum), 8 runs (51 to 65 atoms): 704 to 1,416 s each on 32 vCPUs (AMD EPYC, Intel Xeon).", "relaxation with outer waters by B3LYP-D4 in C-PCM water, in PySCF, 9 runs (51 to 53 atoms): 526 to 936 s each on 16 vCPUs (AMD EPYC, Intel Xeon).", "a search of outer waters by a learned potential (OrbMol-v2, with a cheap continuum), with a closed-shell stand-in for the centre, 5 runs (51 to 65 atoms): 748 to 1,762 s each on 32 vCPUs (AMD EPYC, Intel Xeon).", "vibrations with outer waters by B3LYP-D4 in C-PCM water, in PySCF, 15 runs (51 to 62 atoms): 1,233 to 3,075 s each on 32 vCPUs (AMD EPYC, Intel Xeon).", "def2-TZVPD single points in PySCF, in three functionals in SMD water, 6 runs (51 to 53 atoms): 855 to 1,027 s each on 16 vCPUs (AMD EPYC, Intel Xeon).", "a search by a learned potential (OrbMol-v2, with a cheap continuum), with single points and forces by B3LYP-D4 in C-PCM water in PySCF (35 atoms): 973 s on 16 vCPUs (AMD EPYC).", "relaxation of the likeliest forms by B3LYP-D4 in C-PCM water, in PySCF (29 atoms): 1,730 s on 16 vCPUs (Intel Xeon).", "def2-TZVPD single points in PySCF, in four functionals in SMD water, and in ωB97M-V also in C-PCM and a vacuum, 4 runs (26 to 29 atoms): 660 to 1,012 s each on 8 vCPUs (AMD EPYC, Intel Xeon).", "relaxation with outer waters by B3LYP-D4 in C-PCM water, in PySCF, 4 runs (62 to 65 atoms): 794 to 1,503 s each on 32 vCPUs (AMD EPYC).", "def2-TZVPD single points in PySCF, in three functionals in SMD water, 2 runs (62 to 65 atoms): 1,224 to 1,745 s each on 32 vCPUs (AMD EPYC, Intel Xeon)."]}